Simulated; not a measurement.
{"material": "amorphous Ti₀.₆Zr₀.₄O₂ on monolayer MoTe₂", "family": "amorphous insulators on monolayer channels", "design": {"channel": "MoTe2", "host": "Ti", "guest": "Zr", "share": 0.4, "nitrogen": 0}, "what": "one periodic stack of amorphous Ti₀.₆Zr₀.₄O₂ and monolayer MoTe₂, with two interfaces", "formula": "Mo12Ti28Zr19H8O98Te24", "method": "A stack is periodic, with one perfect trigonal prismatic sheet of 12 formula units between the two faces of a film of the insulator. The film was melted and quenched alone by the learned potential PET-MAD, with every mass set to 25 u, and four hydrogens on each face, which extra anions balance (two H₂O in an oxide). Restraints kept it within 21 Å, the anions apart, and each hydrogen on an anion near its face. That potential, with D3's dispersion, laid the sheet on the film and set the stack's height. Then r²SCAN+rVV10 relaxed its atoms for up to about eight steps at Γ, and r²SCAN at one other k-point lined up the sheet and the film's middle by the potentials at their atoms. The insulator's edges are medians over 6 cells of the glass alone, which PET-MAD quenched and r²SCAN relaxed. They are from PBE0 with 1/ε∞ of exact exchange, in one snapshot of PET-MAD's zero-point and 300 K vibrations. The sheet is cut from the 2H crystal, as r²SCAN+rVV10 relaxes that. Its edges are the free sheet's in HSE06, each moved as spin–orbit coupling moves r²SCAN's. The code is our DFT code, but for the crystal, the spin–orbit shifts and the glass's ε∞, which are VASP's.", "check_against_measurements": {"summary": "This method failed its check, against 20 barriers for holes by photoemission on MoS₂ and WS₂ of one or more layers. A change of insulator was 1.31 eV off (root mean square), where 0.5 was allowed and predicting no change gives 1.28. The values were 1.0 eV off, and the worst, one each of TiO₂ and ZnO, 2.5 eV. Three changes of channel on silica were 0.95 eV off, against 0.57. Six conduction edges by internal photoemission were from 0.4 eV too low to 1.4 eV too high. These figures are from before hydrogen was tethered to the anions in the melt. The channel's gap, which the barrier for electrons subtracts, is unchecked, as are the density, the permittivity and the bonds.", "properties": {}}, "caveats": ["The barriers rest on the dipoles of the film's faces, which the potential and the assumed amount of hydrogen set, and the standard errors leave that out. The potential feels no long-range field, and nothing keeps a film unpolarised. So a stack's barriers are for the film's middle, between faces whose own can differ by 2 eV. An insulator that is grown on a sheet may meet it quite differently, and its screening of the sheet's gap isn't included.", "A stack has a gap if r²SCAN gives it over 0.3 eV at its one k-point. The others are averaged in, and the mean is unsound if they are the majority.", "By our own rule, a cell is partly crystallised if its cations' strongest Bragg peak is over half a perfect crystal's. Glassy ones have 0.15 to 0.4 of it, and some lie between.", "The hybrid's gaps of these glasses can miss those of real films by about 2 eV either way. Silica's is 9.9 eV against a measured 8.9 (Afanas'ev and Stesmans, 2000).", "The quick quench leaves defects in some films, such as molecules of water, or silicon with under four anions."], "this_stack": {"electron_barrier_ev": 0.344, "hole_barrier_ev": 3.257, "r2scan_gap_at_one_k_point_ev": 0.963}, "mean_of_all_stacks": {"electron_barrier_ev": 0.27, "hole_barrier_ev": 3.325, "percent_with_a_gap": 100.0}, "partly_crystallised": false, "strongest_bragg_peak_of_the_cations": 0.323, "closest_pair_across_without_hydrogen": {"atoms": "Te–O", "angstrom": 3.14}, "hydrogens_on_no_anion": 0, "oxygens_with_two_or_more_hydrogens": 0, "quench_ps": 14.4, "structure_from_learned_potential": {"lattice_angstrom": [[12.271, 0.0, 0.0], [-6.135, 10.627, 0.0], [0.0, 0.0, 24.436]], "sites_fractional": [["Mo", 0.2073, 0.691, 0.0709], ["Te", 0.8748, 0.3583, 0.9956], ["Te", 0.8767, 0.3582, 0.1411], ["Mo", 0.3731, 0.0243, 0.0715], ["Te", 0.042, 0.6926, 0.9969], ["Te", 0.0401, 0.6912, 0.1442], ["Mo", 0.2071, 0.191, 0.071], ["Te", 0.8742, 0.8566, 0.9962], ["Te", 0.8741, 0.8606, 0.1439], ["Mo", 0.375, 0.526, 0.0719], ["Te", 0.0433, 0.1917, 0.9952], ["Te", 0.0396, 0.191, 0.1434], ["Mo", 0.5393, 0.857, 0.0695], ["Te", 0.2101, 0.5255, 0.9969], ["Te", 0.2058, 0.5233, 0.1445], ["Mo", 0.5421, 0.3577, 0.0717], ["Te", 0.2081, 0.0252, 0.9972], ["Te", 0.2063, 0.0247, 0.145], ["Mo", 0.7074, 0.6924, 0.0704], ["Te", 0.3767, 0.3595, 0.9994], ["Te", 0.374, 0.3572, 0.1447], ["Mo", 0.8759, 0.0255, 0.0684], ["Te", 0.5396, 0.6897, 0.997], ["Te", 0.5419, 0.6937, 0.1449], ["Mo", 0.7074, 0.192, 0.0689], ["Te", 0.3724, 0.8581, 0.997], ["Te", 0.3738, 0.8573, 0.1447], ["Mo", 0.8754, 0.5258, 0.0693], ["Te", 0.5387, 0.1903, 0.998], ["Te", 0.5418, 0.1901, 0.1445], ["Mo", 0.0407, 0.8588, 0.0707], ["Te", 0.7059, 0.5236, 0.997], ["Te", 0.7113, 0.5274, 0.1432], ["Mo", 0.0429, 0.3579, 0.0689], ["Te", 0.7065, 0.024, 0.9953], ["Te", 0.7086, 0.0256, 0.14], ["Zr", 0.9881, 0.1722, 0.7636], ["O", 0.5835, 0.0464, 0.8379], ["Zr", 0.3768, 0.3386, 0.3043], ["Ti", 0.9832, 0.3994, 0.3637], ["O", 0.5234, 0.8007, 0.3926], ["Ti", 0.9146, 0.2534, 0.6111], ["O", 0.2728, 0.7431, 0.5075], ["O", 0.0765, 0.5108, 0.5161], ["Zr", 0.5806, 0.8547, 0.3123], ["Ti", 0.1185, 0.3631, 0.4962], ["O", 0.4451, 0.9465, 0.3088], ["O", 0.0134, 0.2781, 0.5495], ["O", 0.272, 0.7118, 0.3933], ["O", 0.038, 0.6795, 0.5751], ["O", 0.7457, 0.2058, 0.6405], ["O", 0.0939, 0.9151, 0.5511], ["Ti", 0.7049, 0.0922, 0.5352], ["O", 0.1272, 0.8772, 0.6531], ["O", 0.6538, 0.384, 0.6719], ["Ti", 0.9452, 0.5074, 0.5564], ["O", 0.5517, 0.0851, 0.5483], ["O", 0.5528, 0.4821, 0.7315], ["O", 0.4963, 0.0069, 0.44], ["Ti", 0.4737, 0.8376, 0.6894], ["O", 0.2864, 0.1422, 0.509], ["O", 0.977, 0.1226, 0.3903], ["O", 0.0712, 0.072, 0.7045], ["O", 0.8707, 0.091, 0.8443], ["O", 0.3422, 0.2856, 0.6458], ["Ti", 0.4124, 0.0832, 0.3407], ["O", 0.8048, 0.0576, 0.5802], ["O", 0.5677, 0.4164, 0.266], ["O", 0.2268, 0.5144, 0.4451], ["O", 0.1487, 0.7158, 0.2878], ["O", 0.9556, 0.4216, 0.6138], ["Zr", 0.351, 0.3031, 0.562], ["Ti", 0.8083, 0.3094, 0.4566], ["Ti", 0.2999, 0.7923, 0.3256], ["O", 0.1905, 0.3111, 0.7236], ["O", 0.4069, 0.6829, 0.5771], ["O", 0.5414, 0.3775, 0.3631], ["Ti", 0.8972, 0.6281, 0.4368], ["O", 0.279, 0.4277, 0.5389], ["O", 0.6627, 0.6137, 0.634], ["O", 0.1043, 0.0074, 0.4345], ["O", 0.8459, 0.9724, 0.7551], ["Zr", 0.2541, 0.3282, 0.8082], ["Zr", 0.3776, 0.6091, 0.3876], ["O", 0.9073, 0.9022, 0.3517], ["Zr", 0.9163, 0.8727, 0.7215], ["Ti", 0.1068, 0.062, 0.5253], ["O", 0.7442, 0.8863, 0.4404], ["O", 0.315, 0.0269, 0.8177], ["O", 0.8414, 0.7464, 0.4389], ["O", 0.5861, 0.9688, 0.7328], ["O", 0.8055, 0.17, 0.7547], ["O", 0.6234, 0.6362, 0.389], ["O", 0.9357, 0.9861, 0.5082], ["O", 0.8923, 0.6806, 0.6742], ["O", 0.3731, 0.1383, 0.4097], ["O", 0.6831, 0.0165, 0.3638], ["O", 0.8392, 0.6222, 0.2916], ["Zr", 0.6999, 0.4037, 0.3204], ["Ti", 0.9236, 0.9753, 0.4182], ["O", 0.9217, 0.4701, 0.3069], ["Ti", 0.2021, 0.0507, 0.7741], ["Ti", 0.1786, 0.8264, 0.5319], ["O", 0.4738, 0.6272, 0.4644], ["O", 0.9955, 0.2215, 0.664], ["Ti", 0.6082, 0.9546, 0.4321], ["O", 0.7447, 0.126, 0.4626], ["Ti", 0.1623, 0.621, 0.4545], ["O", 0.2997, 0.0765, 0.7074], ["O", 0.5374, 0.9042, 0.6252], ["O", 0.6004, 0.9158, 0.5113], ["O", 0.9562, 0.0712, 0.2711], ["O", 0.4942, 0.2604, 0.5552], ["Ti", 0.2952, 0.9587, 0.6593], ["O", 0.4089, 0.5256, 0.816], ["Ti", 0.2686, 0.2093, 0.4321], ["Ti", 0.4356, 0.58, 0.5365], ["O", 0.7711, 0.527, 0.3878], ["Zr", 0.8069, 0.8862, 0.5652], ["O", 0.5846, 0.1976, 0.3308], ["O", 0.2525, 0.9158, 0.3602], ["O", 0.7355, 0.3034, 0.2561], ["Ti", 0.5795, 0.4115, 0.4354], ["O", 0.3933, 0.7123, 0.3061], ["O", 0.1493, 0.2315, 0.4748], ["Zr", 0.5626, 0.6503, 0.764], ["O", 0.4153, 0.3524, 0.4593], ["O", 0.6665, 0.5506, 0.4832], ["Zr", 0.4381, 0.8519, 0.5546], ["O", 0.4813, 0.6985, 0.7084], ["O", 0.7836, 0.276, 0.5402], ["O", 0.0728, 0.7341, 0.4668], ["O", 0.3548, 0.2535, 0.7729], ["O", 0.9975, 0.7502, 0.3741], ["O", 0.5064, 0.1487, 0.6571], ["O", 0.2662, 0.9399, 0.475], ["Zr", 0.4616, 0.2756, 0.7073], ["O", 0.613, 0.2877, 0.458], ["Ti", 0.1478, 0.886, 0.4171], ["O", 0.7595, 0.4766, 0.576], ["O", 0.5602, 0.2096, 0.7623], ["Ti", 0.7071, 0.5604, 0.6898], ["Zr", 0.4484, 0.1232, 0.4858], ["O", 0.2218, 0.2961, 0.2647], ["Ti", 0.4846, 0.1194, 0.8269], ["O", 0.8658, 0.4861, 0.4814], ["Ti", 0.1528, 0.2112, 0.6653], ["O", 0.8993, 0.8881, 0.6343], ["O", 0.3585, 0.1545, 0.2963], ["O", 0.6494, 0.7268, 0.5379], ["O", 0.9151, 0.2525, 0.3126], ["O", 0.0597, 0.8965, 0.7673], ["Ti", 0.6944, 0.582, 0.5605], ["O", 0.5021, 0.4849, 0.5647], ["O", 0.2948, 0.2936, 0.8847], ["O", 0.0266, 0.5652, 0.3949], ["O", 0.3928, 0.4902, 0.3418], ["O", 0.15, 0.1648, 0.5847], ["Ti", 0.6662, 0.7117, 0.4545], ["O", 0.3146, 0.914, 0.5826], ["O", 0.7039, 0.0167, 0.2605], ["Zr", 0.6582, 0.1529, 0.713], ["Ti", 0.9758, 0.776, 0.6162], ["O", 0.745, 0.7067, 0.7411], ["Zr", 0.6998, 0.987, 0.8042], ["O", 0.5071, 0.2376, 0.8771], ["O", 0.6798, 0.7749, 0.298], ["O", 0.6155, 0.8007, 0.8125], ["O", 0.8507, 0.7309, 0.5579], ["O", 0.7872, 0.31, 0.3809], ["Zr", 0.7859, 0.7208, 0.3436], ["O", 0.1269, 0.409, 0.347], ["Ti", 0.9946, 0.6363, 0.3204], ["O", 0.084, 0.3171, 0.8125], ["Zr", 0.7294, 0.1634, 0.314], ["O", 0.332, 0.8515, 0.6942], ["O", 0.2332, 0.239, 0.3649], ["O", 0.9691, 0.3393, 0.442], ["Zr", 0.6424, 0.2803, 0.5991], ["Zr", 0.0731, 0.2243, 0.3181], ["O", 0.1215, 0.1298, 0.806], ["H", 0.5911, 0.432, 0.2279], ["H", 0.7897, 0.0268, 0.2579], ["H", 0.8225, 0.358, 0.2457], ["H", 0.9322, 0.9959, 0.2932], ["H", 0.8959, 0.1651, 0.8661], ["H", 0.2351, 0.2106, 0.8974], ["H", 0.444, 0.264, 0.8785], ["H", 0.3987, 0.5709, 0.8459]]}, "structure_after_r2scan": {"lattice_angstrom": [[12.271, 0.0, 0.0], [-6.135, 10.627, 0.0], [0.0, 0.0, 24.436]], "sites_fractional": [["Mo", 0.2557, 0.6957, 0.0686], ["Te", 0.9231, 0.3627, 0.995], ["Te", 0.9245, 0.3625, 0.142], ["Mo", 0.4242, 0.0292, 0.0684], ["Te", 0.0895, 0.6953, 0.9947], ["Te", 0.0901, 0.6961, 0.1429], ["Mo", 0.2561, 0.1966, 0.0686], ["Te", 0.9227, 0.8602, 0.994], ["Te", 0.9233, 0.8628, 0.1427], ["Mo", 0.4241, 0.5303, 0.0694], ["Te", 0.0895, 0.1957, 0.9946], ["Te", 0.089, 0.1945, 0.1422], ["Mo", 0.5879, 0.8603, 0.068], ["Te", 0.2574, 0.529, 0.9952], ["Te", 0.2557, 0.5289, 0.1426], ["Mo", 0.5901, 0.36, 0.0696], ["Te", 0.2559, 0.029, 0.9953], ["Te", 0.2561, 0.0287, 0.1419], ["Mo", 0.756, 0.6968, 0.0688], ["Te", 0.4264, 0.3644, 0.9965], ["Te", 0.4225, 0.3619, 0.1425], ["Mo", 0.9258, 0.0279, 0.0673], ["Te", 0.5891, 0.6948, 0.9946], ["Te", 0.5897, 0.6968, 0.1428], ["Mo", 0.7561, 0.1968, 0.0687], ["Te", 0.4221, 0.862, 0.9944], ["Te", 0.423, 0.8621, 0.1423], ["Mo", 0.9247, 0.5299, 0.0689], ["Te", 0.5908, 0.1958, 0.9947], ["Te", 0.5888, 0.193, 0.1432], ["Mo", 0.0882, 0.8607, 0.0686], ["Te", 0.756, 0.5282, 0.9958], ["Te", 0.7569, 0.5294, 0.1421], ["Mo", 0.09, 0.3616, 0.0684], ["Te", 0.7561, 0.0291, 0.995], ["Te", 0.7597, 0.0283, 0.139], ["Zr", 0.9618, 0.1626, 0.7646], ["O", 0.5546, 0.0345, 0.8304], ["Zr", 0.3839, 0.3509, 0.3065], ["Ti", 0.9913, 0.42, 0.367], ["O", 0.5081, 0.7971, 0.3954], ["Ti", 0.9052, 0.2614, 0.6167], ["O", 0.2468, 0.7431, 0.5229], ["O", 0.0561, 0.506, 0.5178], ["Zr", 0.5547, 0.8568, 0.3144], ["Ti", 0.1038, 0.3644, 0.4994], ["O", 0.4346, 0.948, 0.3147], ["O", 0.0061, 0.2853, 0.5553], ["O", 0.2589, 0.7201, 0.401], ["O", 0.006, 0.6723, 0.5722], ["O", 0.7353, 0.2151, 0.6452], ["O", 0.0613, 0.9114, 0.5448], ["Ti", 0.7122, 0.1026, 0.5375], ["O", 0.134, 0.8685, 0.6307], ["O", 0.6337, 0.3807, 0.671], ["Ti", 0.9207, 0.4996, 0.5566], ["O", 0.5637, 0.0945, 0.5558], ["O", 0.5304, 0.4751, 0.7297], ["O", 0.4761, 0.9601, 0.4673], ["Ti", 0.4567, 0.8342, 0.6879], ["O", 0.2634, 0.133, 0.5137], ["O", 0.9688, 0.1183, 0.3902], ["O", 0.0415, 0.0705, 0.704], ["O", 0.8474, 0.0773, 0.8436], ["O", 0.3311, 0.287, 0.6452], ["Ti", 0.4112, 0.0894, 0.3464], ["O", 0.8056, 0.072, 0.5871], ["O", 0.584, 0.4411, 0.2738], ["O", 0.2311, 0.5292, 0.4577], ["O", 0.1456, 0.7303, 0.2898], ["O", 0.9406, 0.4285, 0.6173], ["Zr", 0.3329, 0.2987, 0.5626], ["Ti", 0.8012, 0.3092, 0.4577], ["Ti", 0.2836, 0.7982, 0.3324], ["O", 0.1965, 0.3126, 0.7244], ["O", 0.4097, 0.6878, 0.5539], ["O", 0.5478, 0.3791, 0.3724], ["Ti", 0.8978, 0.6305, 0.4331], ["O", 0.2601, 0.4187, 0.5414], ["O", 0.6387, 0.6065, 0.6306], ["O", 0.093, 0.0091, 0.4348], ["O", 0.816, 0.9646, 0.7536], ["Zr", 0.2335, 0.3113, 0.8102], ["Zr", 0.3467, 0.5971, 0.3855], ["O", 0.8944, 0.8961, 0.3507], ["Zr", 0.8846, 0.8673, 0.7166], ["Ti", 0.0841, 0.0653, 0.527], ["O", 0.7311, 0.8775, 0.4368], ["O", 0.287, 0.0043, 0.8077], ["O", 0.8428, 0.7438, 0.4454], ["O", 0.5798, 0.9645, 0.7277], ["O", 0.7889, 0.1694, 0.7574], ["O", 0.6386, 0.6447, 0.3774], ["O", 0.9121, 0.9895, 0.5065], ["O", 0.8727, 0.6871, 0.6727], ["O", 0.3789, 0.1461, 0.4187], ["O", 0.6668, 0.0148, 0.3679], ["O", 0.8735, 0.6777, 0.2733], ["Zr", 0.6974, 0.3965, 0.3269], ["Ti", 0.9133, 0.9716, 0.4176], ["O", 0.9289, 0.4851, 0.3082], ["Ti", 0.1755, 0.0364, 0.7684], ["Ti", 0.1623, 0.833, 0.5436], ["O", 0.4705, 0.6044, 0.4495], ["O", 0.9877, 0.2369, 0.6715], ["Ti", 0.6117, 0.9411, 0.4368], ["O", 0.737, 0.1269, 0.4626], ["Ti", 0.1552, 0.6314, 0.4638], ["O", 0.2673, 0.0722, 0.6992], ["O", 0.5163, 0.8837, 0.6218], ["O", 0.6303, 0.9213, 0.5208], ["O", 0.9864, 0.0848, 0.2761], ["O", 0.4757, 0.2504, 0.5565], ["Ti", 0.3054, 0.9797, 0.6528], ["O", 0.3858, 0.511, 0.8165], ["Ti", 0.251, 0.1993, 0.4358], ["Ti", 0.4145, 0.565, 0.5202], ["O", 0.8035, 0.5638, 0.3676], ["Zr", 0.7779, 0.8822, 0.56], ["O", 0.5872, 0.1931, 0.3381], ["O", 0.2529, 0.9316, 0.3656], ["O", 0.7396, 0.3059, 0.2626], ["Ti", 0.5462, 0.3723, 0.4456], ["O", 0.3709, 0.7112, 0.3114], ["O", 0.1326, 0.2273, 0.4766], ["Zr", 0.5312, 0.6386, 0.7626], ["O", 0.3879, 0.3434, 0.4664], ["O", 0.6499, 0.5295, 0.476], ["Zr", 0.4402, 0.8619, 0.5466], ["O", 0.4469, 0.6871, 0.708], ["O", 0.7878, 0.2873, 0.5422], ["O", 0.0637, 0.7369, 0.4713], ["O", 0.338, 0.2383, 0.7752], ["O", 0.0123, 0.7599, 0.3754], ["O", 0.4843, 0.14, 0.6569], ["O", 0.2507, 0.9372, 0.479], ["Zr", 0.4411, 0.274, 0.7078], ["O", 0.6021, 0.2639, 0.4657], ["Ti", 0.138, 0.8859, 0.421], ["O", 0.7396, 0.4726, 0.5737], ["O", 0.5387, 0.205, 0.7615], ["Ti", 0.6854, 0.558, 0.6873], ["Zr", 0.4244, 0.0981, 0.4987], ["O", 0.2308, 0.3147, 0.2691], ["Ti", 0.453, 0.1054, 0.8233], ["O", 0.8467, 0.4823, 0.4773], ["Ti", 0.1369, 0.2126, 0.6673], ["O", 0.8792, 0.8907, 0.6311], ["O", 0.3677, 0.169, 0.3019], ["O", 0.6345, 0.7103, 0.5269], ["O", 0.9244, 0.2646, 0.3193], ["O", 0.0331, 0.8851, 0.7569], ["Ti", 0.671, 0.5775, 0.5567], ["O", 0.4858, 0.4799, 0.5577], ["O", 0.2799, 0.2751, 0.885], ["O", 0.0226, 0.5636, 0.4057], ["O", 0.4006, 0.5012, 0.3425], ["O", 0.1308, 0.1632, 0.5877], ["Ti", 0.6654, 0.6949, 0.4459], ["O", 0.3333, 0.9554, 0.5723], ["O", 0.6729, 0.0209, 0.2622], ["Zr", 0.6435, 0.1513, 0.7162], ["Ti", 0.9555, 0.7775, 0.613], ["O", 0.714, 0.7013, 0.7366], ["Zr", 0.6745, 0.9734, 0.8043], ["O", 0.4648, 0.2059, 0.8791], ["O", 0.6626, 0.7895, 0.2884], ["O", 0.5885, 0.7884, 0.8117], ["O", 0.8265, 0.7301, 0.5589], ["O", 0.7893, 0.3257, 0.3825], ["Zr", 0.7723, 0.7309, 0.3223], ["O", 0.1457, 0.4404, 0.3551], ["Ti", 0.9812, 0.6521, 0.3138], ["O", 0.0656, 0.3052, 0.812], ["Zr", 0.7368, 0.1673, 0.3184], ["O", 0.3264, 0.867, 0.6911], ["O", 0.2359, 0.2469, 0.3681], ["O", 0.9648, 0.3364, 0.4428], ["Zr", 0.6308, 0.2801, 0.5994], ["Zr", 0.0817, 0.2367, 0.3211], ["O", 0.0996, 0.1157, 0.8038], ["H", 0.6031, 0.453, 0.2351], ["H", 0.7378, 0.012, 0.2432], ["H", 0.8249, 0.3609, 0.2494], ["H", 0.9467, 0.0073, 0.2978], ["H", 0.8713, 0.1439, 0.8701], ["H", 0.2197, 0.202, 0.905], ["H", 0.4043, 0.2368, 0.8806], ["H", 0.3809, 0.5522, 0.8494]]}, "definitions": "The barrier for holes is the channel's valence edge less the insulator's, and that for electrons is the insulator's conduction edge less the channel's. By our own rule, the glass's valence edge passes over one filled level for every 20 anions, which in oxides usually puts it 0.2 to 0.7 eV under the highest, and with nitrogen can put it further. Its conduction edge passes over up to as many empty levels that are spread over fewer than ten atoms.", "run_times": ["r²SCAN and HSE06 on the channel in our DFT code, 2 runs (3 to 12 atoms): 17 to 235 s each on 16 vCPUs (AMD EPYC, Intel Xeon).", "melt, quench and vibrations of the glass with PET-MAD, 6 runs (105 atoms): 2,243 to 2,755 s each on 4 vCPUs (AMD EPYC).", "r²SCAN relaxation of the glass in our DFT code, 6 runs (105 atoms): 144 to 437 s each on 16 vCPUs (AMD EPYC, Intel Xeon).", "levels of the glass in our DFT code, once with HSE06 and twice with dielectric-dependent PBE0, 6 runs (105 atoms): 324 to 544 s each on 16 vCPUs (AMD EPYC, Intel Xeon).", "melt and quench of the film with PET-MAD, 16 runs (153 atoms): 1,922 to 3,632 s each on 4 vCPUs (AMD EPYC, Intel Xeon).", "relaxation of the sheet on the film with PET-MAD and D3, 16 runs (189 atoms): 472 to 1,123 s each on 4 vCPUs (AMD EPYC).", "r²SCAN+rVV10 relaxation of the stack in our DFT code, 16 runs (189 atoms): 152 to 613 s each on 16 vCPUs (AMD EPYC, Intel Xeon)."]}